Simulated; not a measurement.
{"formula": "KSbF5", "space_group": "Cm", "property": "Mössbauer parameters", "of": {"nucleus": "121Sb"}, "method": {"name": "r²SCAN", "program": "dft", "known_error": "In our tests its isomer shifts missed 16 measured ones by 0.5 mm/s on average, and its quadrupole couplings missed 83 measured ones of various elements, three of them Sb's, by 10% in the median."}, "notes": ["The parameters are for atoms at rest. Velocities are for the γ ray of 37.13 keV. The coupling is eQVzz, for the ground level's tabulated quadrupole moment Q of −543 mb (Stone, IAEA, INDC(NDS)-0833, 2021). A site's number counts its element's sites in the structure's order.", "The isomer shift is against InSb, from the density at the nucleus by a straight line that is fitted to the measured shifts of 16 sites. In our tests that line put InSb itself at +0.47 mm/s, and not at zero. How well it ranks similar crystals hasn't been tested.", "Spin–orbit coupling is left out, which can move the gradients at and beside Sb. In our tests it moved some heavy elements' by next to nothing, and Bi's in Bi₂Se₃ by over half.", "The remaining notes are on the crystal's structure and ground state.", "The gap of a halide in r²SCAN is typically 25 to 35% too narrow, by our tests."], "caution": "The crystal's structure or ground state is in some doubt; see the notes after the results.", "structure": {"cell": {"a": 7.554, "b": 7.292, "c": 9.174, "beta": 104.34}, "sites": [["K", "2a", 0, 0, 0], ["K", "2a", -0.0528, 0, 0.5523], ["Sb", "2a", 0.4546, 0, 0.7417], ["Sb", "2a", 0.4865, 0, 0.2815], ["F", "2a", 0.2461, 0, 0.3098], ["F", "2a", 0.2297, 0, 0.8063], ["F", "2a", 0.619, 0, 0.9381], ["F", "2a", 0.7316, 0, 0.2662], ["F", "4b", 0.0568, 0.3182, 0.4351], ["F", "4b", 0.4162, 0.1849, 0.1348], ["F", "4b", 0.4176, 0.2761, 0.7667]], "relaxed_in": "r²SCAN", "starting_structure": "a calculated one from the Alexandria database"}, "values": {"sites": {"Sb1": {"isomer_shift_mm_per_s": -3.81, "quadrupole_coupling_mm_per_s": 14.08, "Vzz_1e21_V_per_m2": -32.1, "asymmetry": 0.16, "Vzz_axis": "at 51° to its shortest bond (to F)"}, "Sb2": {"isomer_shift_mm_per_s": 9.96, "quadrupole_coupling_mm_per_s": 0.9, "Vzz_1e21_V_per_m2": -2.06, "asymmetry": 0.34, "Vzz_axis": "at 68° to its shortest bond (to F)"}}, "mean_isomer_shift_mm_per_s": 3.08}, "ground_state": {"method": "r²SCAN", "program": "dft", "energy_above_hull_meV_per_atom": 39, "magnetic_order": "none"}, "notes_on_the_results": {"notes": ["By Löwdin's projections, Sb1's valence shell holds 1.70 s and 1.58 p electrons, of which the p orbital along the axis of Vzz holds 0.73 electrons, and the two across it 0.43 each on average; Sb2's valence shell holds 0.87 s and 1.47 p electrons, of which the p orbital along the axis of Vzz holds 0.50 electrons, and the two across it 0.49 each on average. These counts move charge from anions to cations, so they compare only between sites with like neighbours, and to about 0.03 electron. In our tests such counts followed large changes of a gradient, but not always those of about 10%. In a few test crystals an s electron was worth about −19 mm/s of shift, and a p electron +1.", "The remaining notes are on the crystal's structure and ground state.", "The crystal's relaxation moved far from the starting structure."]}, "run_times": {"this_property": ["r²SCAN single point with electric field gradients (14 atoms, 192 k-points): 9 s on 16 vCPUs (Intel Xeon).", "r²SCAN single point (14 atoms, 192 k-points): 9 s on 16 vCPUs (AMD EPYC).", "Together these used 4.8 vCPU-minutes."]}}